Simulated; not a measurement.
{"formula": "C21H14F2O2", "space_group": "P-1", "property": "Bader charges", "method": {"name": "r²SCAN+rVV10, with Bader's analysis of the density", "program": "our DFT code", "known_error": "In our tests on over 100 crystals, our DFT code's and VASP's mean charges of an element differed by 0.01 e in the median, and by about 0.3 e at most, in perchlorates, where our DFT code's match a calculation with all the electrons."}, "notes": ["Sites are numbered by element in the order of the structure's list, and are given only where an element's atoms differ by 0.05 e or more.", "A Bader charge is not an oxidation state: in a salt it's usually smaller, and in an alloy it also counts how the atoms share the space.", "Our own script averages the atoms' charges, and gives any maximum of the density on a bond between two like atoms of a non-metal or metalloid to those atoms.", "The remaining notes are on the crystal's structure and ground state.", "In a crystal of molecules, the gap in r²SCAN+rVV10 was typically 35 to 45% narrower than by G₀W₀ in our tests."], "structure": {"cell": {"a": 7.828, "b": 9.775, "c": 10.845, "alpha": 99.67, "beta": 99.16, "gamma": 107.73}, "sites": [["C", "2i", 0.0042, -0.0007, 0.2425], ["C", "2i", 0.0179, 0.4467, 0.3309], ["C", "2i", 0.0003, 0.659, 0.5972], ["C", "2i", 0.056, 0.8653, 0.9176], ["C", "2i", 0.0597, 0.1192, 0.1854], ["C", "2i", 0.0777, 0.8773, 0.4253], ["C", "2i", 0.1347, 0.9932, 0.3547], ["C", "2i", 0.139, 0.5455, 0.7426], ["C", "2i", 0.1712, 0.1069, 0.8077], ["C", "2i", 0.1741, 0.7567, 0.5979], ["C", "2i", 0.2023, 0.8647, 0.52], ["C", "2i", 0.2279, 0.9732, 0.9644], ["C", "2i", 0.2883, 0.094, 0.9119], ["C", "2i", 0.298, 0.6188, 0.1177], ["C", "2i", 0.3135, 0.6427, 0.7475], ["C", "2i", 0.3301, 0.7483, 0.6757], ["C", "2i", 0.3561, 0.4977, 0.0989], ["C", "2i", 0.359, 0.7215, 0.235], ["C", "2i", 0.4663, 0.4217, 0.6817], ["C", "2i", 0.4748, 0.6998, 0.3354], ["C", "2i", 0.4772, 0.4801, 0.1989], ["H", "2i", 0.0136, 0.7737, 0.963], ["H", "2i", 0.0634, 0.1973, 0.6006], ["H", "2i", 0.1223, 0.3327, 0.4587], ["H", "2i", 0.1509, 0.523, 0.3302], ["H", "2i", 0.1962, 0.2001, 0.2236], ["H", "2i", 0.2189, 0.2013, 0.7667], ["H", "2i", 0.2062, 0.6337, 0.039], ["H", "2i", 0.3422, 0.9418, 0.5384], ["H", "2i", 0.3131, 0.4186, 0.0075], ["H", "2i", 0.3163, 0.8174, 0.248], ["H", "2i", 0.3773, 0.4397, 0.6034], ["H", "2i", 0.4233, 0.1755, 0.9525], ["H", "2i", 0.4666, 0.8225, 0.6788], ["H", "2i", 0.4773, 0.2222, 0.5721], ["O", "2i", 0.2911, 0.0862, 0.3882], ["O", "2i", 0.4672, 0.6404, 0.8275], ["F", "2i", 0.1239, 0.4425, 0.8124], ["F", "2i", 0.3399, 0.9611, 0.0666]], "relaxed_in": "r²SCAN+rVV10", "starting_structure": "a measured one from the Crystallography Open Database"}, "values": {"mean_charges_e": {"C": 0.13, "H": 0.08, "O": -1.2, "F": -0.69}, "charges_of_unlike_sites_e": {"C1": -0.03, "C2": 0.02, "C3": -0.01, "C4": 0.02, "C5": -0.01, "C6": -0.05, "C7": 0.98, "C8": 0.49, "C9": -0.03, "C10": 0.02, "C11": -0.04, "C12": 0.47, "C13": 0.03, "C14": -0.03, "C15": 0.53, "C16": -0.01, "C17": -0.01, "C18": -0.03, "C19": -0.04, "C20": -0.05, "C21": 0.44, "H1": 0.07, "H2": 0.05, "H3": 0.05, "H4": 0.11, "H5": 0.09, "H6": 0.07, "H7": 0.05, "H8": 0.09, "H9": 0.08, "H10": 0.06, "H11": 0.05, "H12": 0.11, "H13": 0.15, "H14": 0.11}, "mean_basin_volumes_Å3": {"C": 10.5, "H": 6.4, "O": 16.0, "F": 15.9}}, "ground_state": {"method": "r²SCAN+rVV10", "program": "our DFT code", "energy_above_hull_meV_per_atom": 255, "magnetic_order": "none"}, "notes_on_the_results": {"notes": ["The remaining notes are on the crystal's structure and ground state.", "Its volume ends 8% smaller than in the measured structure from which it began. The calculation leaves out thermal and zero-point expansion."]}, "run_times": {"this_property": ["Our DFT code, r²SCAN+rVV10 single point with Bader charges (78 atoms, 60 k-points): 94 s on 16 vCPUs (Intel Xeon)."]}}